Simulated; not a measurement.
{"formula": "Y5Ir2Au", "space_group": "I4/mcm", "property": "Mössbauer parameters", "of": {"nucleus": "193Ir"}, "method": {"name": "r²SCAN", "program": "dft", "known_error": "These runs use's own PAW data, which differ from the ground state's."}, "notes": ["Spin–orbit coupling is left out, which can move the gradients at and beside Ir and Au. In our tests it moved some heavy elements' by next to nothing, and Bi's in Bi₂Se₃ by over half."], "structure": {"cell": {"a": 7.612, "c": 13.506}, "sites": [["Y", "4c", 0, 0, 0], ["Y", "16l", 0.1644, 0.6644, 0.1379], ["Ir", "8h", 0.3637, 0.8637, 0], ["Au", "4a", 0, 0, 0.25]], "relaxed_in": "r²SCAN", "starting_structure": "a calculated one from the Alexandria database"}, "values": {"sites": {"Ir": {"isomer_shift_mm_per_s": 2.56, "quadrupole_splitting_mm_per_s": -2.82, "Vzz_1e21_V_per_m2": -17.9, "asymmetry": 0.33, "Vzz_axis": "at right angles to c (towards a neighbouring Ir)"}}}, "ground_state": {"method": "r²SCAN", "program": "dft", "energy_above_hull_meV_per_atom": 2, "magnetic_order": "none"}, "notes_on_the_results": {"notes": ["The parameters are for atoms at rest. Velocities are for the γ ray of 73 keV. The splitting has the sign of eQVzz, for the ground level's tabulated quadrupole moment Q of +751 mb (Stone, IAEA, INDC(NDS)-0833, 2021).", "By Löwdin's projections in the DFT code, Ir's d orbitals hold 8.18 electrons, and dxy + dx²−y² − (dxz + dyz)/2 − dz² is +0.03, with z along the axis of Vzz. These counts move charge from anions to cations, so they compare only between sites with like neighbours, and to about 0.03 electron. A positive imbalance makes Vzz more positive, but uneven p orbitals, which aren't counted, often outweigh it.", "The isomer shift is against Ir metal, from the density at the nucleus by a straight line that is fitted to the measured shifts of 7 sites. So few sites make the known error itself unsure, and five of them are complex ions, which we calculated in salts of our own choice."]}, "run_times": {"this_property": ["r²SCAN single point with electric field gradients (16 atoms, 600 k-points): 2.6 min on 4 vCPUs (Intel Xeon).", "r²SCAN single point with electric field gradients on a coarser k-mesh as a check (16 atoms, 245 k-points): 83 s on 4 vCPUs (Intel Xeon).", "r²SCAN single point (16 atoms, 245 k-points): 40 s on 4 vCPUs (AMD EPYC).", "Together these used 19 vCPU-minutes."]}}